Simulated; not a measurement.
{"formula": "LaMgRu", "space_group": "Cmce", "property": "Bader charges", "method": {"name": "r²SCAN, with Bader's analysis of the density", "program": "our DFT code", "known_error": "In our tests on over 100 crystals, our DFT code's and VASP's mean charges of an element differed by 0.01 e in the median, and by about 0.3 e at most, in perchlorates, where our DFT code's match a calculation with all the electrons."}, "notes": ["A Bader charge is not an oxidation state: in a salt it's usually smaller, and in an alloy it also counts how the atoms share the space.", "Our own script averages the atoms' charges, and gives any maximum of the density on a bond between two like atoms of a non-metal or metalloid to those atoms.", "Electrons between the atoms, as in an electride, count as an atom's unless the density has a maximum there."], "structure": {"cell": {"a": 6.653, "b": 11.827, "c": 7.346}, "sites": [["La", "8f", 0, 0.207, 0.0959], ["Mg", "8e", 0.25, 0.4739, 0.25], ["Ru", "8f", 0, 0.1095, 0.4822]], "relaxed_in": "r²SCAN", "starting_structure": "a calculated one from the Open Quantum Materials Database"}, "values": {"mean_charges_e": {"La": 0.97, "Mg": 1.33, "Ru": -2.3}, "mean_basin_volumes_Å3": {"La": 26.2, "Mg": 9.4, "Ru": 36.6}}, "ground_state": {"method": "r²SCAN", "program": "our DFT code", "energy_above_hull_meV_per_atom": 0, "magnetic_order": "none"}, "run_times": {"this_property": ["Our DFT code, r²SCAN single point with Bader charges (12 atoms, 300 k-points): 15 s on 16 vCPUs (AMD EPYC)."]}}